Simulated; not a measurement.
{"formula": "Ba4PtO", "space_group": "C2/c", "property": "electric field gradients and quadrupole couplings", "method": {"name": "r²SCAN+rVV10", "program": "dft", "known_error": "In our tests on 74 crystals, 83 quadrupole couplings of various elements lay typically 10% from the measured ones, and within 25% four times in five, though small ones can be far off."}, "notes": ["The gradients are for atoms at rest. Vzz is the tensor's principal value of largest size. A coupling is the size of eQVzz/h, for the isotope's tabulated quadrupole moment Q (Stone, IAEA, INDC(NDS)-0833, 2021). A site's number counts its element's sites in the structure's order.", "Spin–orbit coupling is left out, which can move the gradients at and beside Pt. In our tests it moved some heavy elements' by next to nothing, and Bi's in Bi₂Se₃ by over half."], "caution": "Some of these results are doubtful; see the notes after them.", "structure": {"cell": {"a": 8.919, "b": 20.008, "c": 7.036, "beta": 128.65}, "sites": [["Ba", "8f", 0.1913, 0.1939, 0.1799], ["Ba", "8f", 0.2465, 0.4218, 0.2273], ["Pt", "4e", 0, 0.3141, 0.25], ["O", "4e", 0, 0.8608, 0.25]], "relaxed_in": "r²SCAN+rVV10", "starting_structure": "a calculated one from the Alexandria database"}, "values": {"sites": {"Ba1": {"Vzz_1e21_V_per_m2": -21.7, "asymmetry": 0.62, "isotope": "137Ba", "quadrupole_coupling_size_MHz": 124, "highest_NQR_line_MHz": 65.8}, "Ba2": {"Vzz_1e21_V_per_m2": -14.1, "asymmetry": 0.46, "isotope": "137Ba", "quadrupole_coupling_size_MHz": 80.6, "highest_NQR_line_MHz": 41.7}, "Pt": {"Vzz_1e21_V_per_m2": null}, "O": {"Vzz_1e21_V_per_m2": 1.21, "asymmetry": 0.5, "Vzz_axis": "along b", "isotope": "17O", "quadrupole_coupling_size_MHz": 0.747, "highest_NQR_line_MHz": 0.215}}}, "ground_state": {"method": "r²SCAN+rVV10", "program": "dft", "energy_above_hull_meV_per_atom": 115, "magnetic_order": "none"}, "notes_on_the_results": {"notes": ["In 10²¹ V/m², Vzz comes out as −7.62 (asymmetry 0.72) at Pt. That isn't given as a value, since it's what is left of large parts that cancel, on which our codes have disagreed.", "By Löwdin's projections, O's p orbital along the axis of Vzz holds 1.65 electrons, and the two across it 1.66 each on average. These counts move charge from anions to cations, so they compare only between sites with like neighbours, and to about 0.03 electron. In our tests an imbalance of under 0.2 electron followed the gradient poorly.", "At Ba1 and Ba2, a coarser mesh of k-points may change the gradient by up to a quarter, or by 0.04 × 10²¹ V/m² where it is small.", "The remaining notes are on the crystal's structure and ground state.", "Another structure of this formula, one from Alexandria in space group Cmcm, lies 15 meV per atom below the crystal.", "No moments are counted, by the atomic spheres and the net moment, but the run that gives the ground state's energy is spin-polarised, which the real crystal may not be. Its spin density's absolute value adds up to 0.22 μB per atom. Other results here may be for a state without spin."]}, "run_times": {"this_property": ["r²SCAN+rVV10 single point with electric field gradients, 2 runs (12 atoms): 28 s (189 k-points) and 43 s (384 k-points) on 16 vCPUs (Intel Xeon).", "r²SCAN+rVV10 single point (12 atoms, 189 k-points, spin-polarised): 6.7 min on 16 vCPUs (Intel Xeon).", "Together these used 2.1 vCPU-hours."]}}